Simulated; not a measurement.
{"film": "amorphous In–Ga–Zn oxide (In:Ga:Zn = 2:3:1)", "defect": "one added F", "series": "Added F atoms in amorphous In–Ga–Zn oxide (In:Ga:Zn = 2:3:1), from site to site", "method": "Plane-wave PAW DFT in our DFT code, at the one k-point (¼, ¼, ¼) and at the film's own fixed lattice. r²SCAN found the structures, with the middle of a smooth cutoff at 330 eV in the searches and then at 540 eV. HSE06, DD-PBE0 and HISS are single points at those structures, at 510 eV. DD-PBE0 has 1/ε∞ = 0.282 of exact exchange, by the film's calculated ε∞, and HISS is a double range-separated hybrid. An even number of electrons was relaxed without spin, and then tested for a lower magnetic state in r²SCAN, but not in the hybrids. \"HSE06, relaxed\" is no single point, but has each structure converged again in HSE06. At each charge DFT relaxed starting structures about the site. Where a first round of those gave a form of the wanted sort, with an even number of electrons, a learned potential proposed more. The lowest form of that sort was taken, which needn't be the lowest in the cell. Where hops were searched, it then settled, step by step, into any lower minimum that it reaches with its charge kept, either over less than 0.2 eV or, if that minimum is no hop away, by a way no higher than its lowest hop. The film wasn't annealed about it. Only the ion F⁻ was searched, between the film's atoms or in the place of an O that it pushes out. The first starts lay within about 3.5 Å of the chosen O, and were followed wherever they relaxed to. A formation energy has the Fermi level at the same method's conduction edge, counts F from ½F₂ at rest, and has Kumagai and Oba's correction for a charge's images. The edges are from a 2×2×2 mesh through Γ. Electrons that spread over more than a quarter of the atoms are the band's, and give no value. Atoms' charges and spins, lengths and harmonic wavenumbers are r²SCAN's, the last with all but the defect's own atoms held. A free energy adds the ideal gases, those atoms' modes and an O₂'s spin states, less the chosen O's three modes for each O of the film that those atoms include or replace, and no other change in the film's vibrations or edges. To see whether the glass itself had relaxed, each of r²SCAN's forms was undone and relaxed, which can miss a gain. A form one hop away wasn't, and may include one. It's the end of a hop that was recorded, and others may end lower. In, Ga and Zn count as bonded to O, F or N within 2.65, 2.35 and 2.5 Å, and to Cl within 0.35 more. Two anions are bonded within 2.1 Å, or 2.3 with Cl. A metal's count of O leaves out an added O₂. Its bond to O is broken or made if it passes that length by 0.15 Å on both sides. Coordinates are in Å from the middle of the defect's anions, or from the O that has most of a lone hole, as are a form's distances to the chosen site and to other forms. The film's change leaves out any atom that is added or taken out, with its bonds.", "film's_making": "The film is modelled by 8 cubic, periodic and stoichiometric cells of 174 atoms, with no surface and no hydrogen of their own. A learned potential cooled each from a melt, at 10 K/ps from 1,900 to 700 K, at no pressure. r²SCAN relaxed the cells to zero pressure, though a cube keeps a shear stress of about 1 GPa, and aged them: it put a vacancy (neutral, and +2) or a proton at each O, or a hydride beside each metal atom, relaxed, undid that and relaxed again, and kept any form that was over 0.04 eV lower with no O–O or metal–metal bond. A wider search can still find lower ones. A sputtered or ALD film isn't made so, and its structure may differ.", "known_errors": "At 30 sites of ten such defects in three compositions, r²SCAN's search was repeated with up to twice the starts and other random shakes. Of their 55 forms, 51 kept their energy within 0.05 eV. The other four differed by 0.3 to 0.5 eV (20 to 35% of r²SCAN's mean gap), two each way, so a search can miss a lower form. In cells four times as large, relaxed again in r²SCAN at the lower cutoff and with no new search, 55 formation energies moved by 0.13 eV, and 39 levels by 0.12 (root mean squares; both about 9% of that gap). Those of charged added O, of two holes and of two trapped electrons moved by up to 0.5. At the same structures, 16 r²SCAN levels differed in VASP by 0.04 eV, and 47 formation energies by 0.08 (root mean squares; 3 and 6% of that gap).", "lab_check": "No energy or level of this defect in an amorphous film was compared with a measurement, so those and their trends with composition are unchecked. In crystals, the enthalpies of making ZnF₂ and GaF₃ from their metals' oxides and F₂, with O₂ given off, were compared with measured ones, at 298 K and with r²SCAN's harmonic modes. HSE06's were 2.5% off (0.05 eV for each F; a root mean square), within our bar of 0.2 eV, r²SCAN's and DD-PBE0's 3%, and HISS's 6%. HSE06's gap of amorphous InGaZnO₄ is 21% under measured ones, and DD-PBE0's and HISS's are 8 to 9% over.", "cell": {"atoms": "In24 Ga36 Zn12 O102", "side_Å": 12.95, "film's_density_g/cm³": 5.81}, "site": "cell 5, site 104, an O that was chosen at random, apart from its cell's others, though its defect then led to a lower form of the cell", "cell's_gap_eV": {"r²SCAN": 1.5, "HSE06": 2.61, "DD-PBE0": 3.62, "HISS": 3.58, "HSE06, relaxed": 2.65}, "calculated_static_permittivity_in_the_correction": 12.9, "charges": [{"charge": "−1", "starting_structures": "46", "it_is": "a fluoride ion", "its_anions": [{"atom": "F", "its_metals_(and_how_many_O_each_has)": "Ga at 1.99 Å (4 O), Ga at 1.99 Å (4 O)", "Bader_charge_e": -0.79}], "from_the_chosen_site_Å": 6.93, "film's_change": {"furthest_move": "O by 2.74 Å", "move_over_0.5_Å": "5 O and 2 Ga", "bonds_broken": "1 In–O, 4 Ga–O and 1 Zn–O", "bonds_made": "2 In–O, 3 Ga–O and 3 Zn–O"}, "atoms_within_3.5_Å_xyz": "F 0.00 0.00 0.00; Ga -1.96 0.23 0.24; Ga 0.23 -1.16 1.60; O -1.44 1.82 1.01; Ga 1.86 1.35 1.16; O -1.69 -1.08 1.70; O 0.74 -2.50 0.41; O 1.00 0.33 2.45; O 1.96 -0.41 -1.83; O -2.32 -1.25 -0.81; Zn 1.21 -2.12 -1.39; O 1.30 2.56 -0.08; O 3.00 0.09 0.49; Ga -0.45 3.01 -0.02; O -0.28 0.59 -3.31", "its_own_atoms'_wavenumbers_cm⁻¹": [387, 336, 250], "formation_energy_eV": {"r²SCAN": -3.24, "HSE06": -3.14, "DD-PBE0": -3.61, "HISS": -3.72, "HSE06, relaxed": -3.16}, "of_which_the_images'_correction_in_r²SCAN_eV": 0.09, "to_add_for_a_free_energy_eV": {"against": "1 bar of F₂"}}], "notes": ["Adding this defect and undoing it lowered the cell by 0.19 eV in r²SCAN, so the search began again from the lower cell, in which the chosen O may have moved, and all values are counted from that.", "At charge −1, a lower form was kept from the search before that. Its film's change may include the difference between the two cells."], "note_on_the_runs": "A run of rough relaxations has up to four, with the time of all and the steps of the longest.", "run_times": ["rough r²SCAN relaxations of a search, in our DFT code, 34 runs (174 to 175 atoms): 75 to 1,260 s each on 4 vCPUs (AMD EPYC, Intel Xeon).", "relaxations with a learned potential, and not DFT, 2 runs (175 atoms): 6 to 7 s each on one shared H100.", "r²SCAN relaxation and single point, in our DFT code, 3 runs (174 to 175 atoms): 182 to 610 s each on 8 vCPUs (AMD EPYC, Intel Xeon).", "single points in HSE06, DD-PBE0, HISS, with the search for lower states, in our DFT code, 2 runs (174 to 175 atoms): 39 to 58 s each on one H100.", "HSE06 relaxation and single point, in our DFT code, 2 runs (174 to 175 atoms): 22 to 31 s each on one H100.", "r²SCAN force constants by finite differences, in our DFT code, 2 runs (174 to 175 atoms): 204 to 210 s each on 8 vCPUs (AMD EPYC).", "the molecule F₂ in each method, with its modes, in our DFT code (2 atoms): 118 s on 8 vCPUs (AMD EPYC).", "single points in r²SCAN, HSE06, DD-PBE0, HISS, with the search for lower states, in our DFT code (174 atoms): 163 s on one H100.", "single points in HSE06, with the search for lower states, in our DFT code (174 atoms): 42 s on one H100."]}